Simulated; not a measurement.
{"formula": "FeSnF4", "space_group": "C2/c", "property": "band gap", "method": {"name": "HSE06, without phonons or spin–orbit coupling, but for the values that name the coupling", "program": "dft", "known_error": "In our tests on 44 magnetic insulators of 3d metals, HSE06 missed the measured gap, mostly an edge of absorption, by 0.7 eV on average, and was usually too wide."}, "notes": ["Whether the gap is direct is judged in the zone of the magnetic cell, which is twice as large as the crystal's primitive cell and folds its bands.", "That is with the moments along c, and is only an estimate, since a magnet's band edges may be other states in the two methods.", "The remaining notes are on the crystal's structure and ground state.", "r²SCAN+U can choose the wrong magnetic order, or give one to a crystal that really has none."], "caution": "The crystal's structure or ground state is in some doubt; see the notes after the results.", "structure": {"cell": {"a": 12.819, "b": 4.864, "c": 5.625, "beta": 102.21}, "sites": [["Fe", "4c", 0.25, 0.25, 0], ["Sn", "4e", 0, 0.2439, 0.25], ["F", "8f", 0.0895, 0.4271, 0.9516], ["F", "8f", 0.1924, 0.0549, 0.2774]], "relaxed_in": "r²SCAN+U (U = 2.5 eV on Fe)", "starting_structure": "a calculated one from the Alexandria database"}, "values": {"band_gap_eV": 2.43, "gap_type": "direct", "least_direct_gap_eV": 2.43, "band_gap_with_spin_orbit_eV": 2.41, "sizes_of_the_largest_moments_within_atomic_spheres_μB": {"Fe": 3.44}}, "ground_state": {"method": "r²SCAN+U", "program": "dft", "energy_above_hull_meV_per_atom": 24, "band_gap_eV": 1.97, "band_gap_with_spin_orbit_eV": 1.95, "magnetic_order": "antiferromagnetic"}, "notes_on_the_results": {"notes": ["The gap with spin–orbit coupling is HSE06's, less the 0.02 eV that the coupling takes from the gap in r²SCAN+U on this structure.", "The remaining notes are on the crystal's structure and ground state.", "The crystal's relaxation moved far from the starting structure.", "The crystal's relaxation began in space group Cc with 12 atoms in the primitive cell, and ended within 0.03 Å of the higher symmetry of space group C2/c.", "Another structure of this formula, one from Alexandria in space group P-1, lies 5 meV per atom below the crystal."]}, "run_times": {"this_property": ["HSE06 single point with band energies, 2 runs (24 atoms, 24 k-points, bands at 6 k-points, spin-polarised): 1.9 to 2.1 min each on 16 vCPUs (AMD EPYC).", "PBEsol+U single point, 2 runs (24 atoms, 9 k-points, spin-polarised): 7 to 11 s each on 4 vCPUs (AMD EPYC).", "PBEsol+U search for the lowest filling of the orbitals (24 atoms, 9 k-points, spin-polarised, light settings): 38 s on 4 vCPUs (AMD EPYC).", "Together these used 69 vCPU-minutes."]}}